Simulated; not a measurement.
{"series": "Capture at the (+2/+1) level of interstitial O, in several hosts", "what_changes": "the host", "about": "These values are gathered from the members' own records, and the series may have further members that aren't given here. A pair of members is compared in the methods that have both. The methods disagree on it if two put it in opposite orders, each by more than any stated margin, and it's otherwise too close to tell if one is within that margin. Signs are counted likewise. A percentage is null where the mean size is within the margin. Agreement between methods doesn't show that they're right.", "quantities": [{"quantity": "the level above the valence band, in eV", "methods_and_checks": ["DFT, in supercells of 120 to 224 sites, with the screened hybrid HSE06, r²SCAN with 1/ε∞ of exact exchange (DD-r²SCAN), the middle-range hybrid HISS and plain r²SCAN. Each has its own band edges and its own curves, along the line between the two charges' minima. A small v is a vacancy. HSE06's levels passed their lab check, missing 55 measured ones, mostly in Si, Ge and GaN, by 0.13 eV on average (10% of the gap), while HISS's and r²SCAN's failed it. HSE06's differences within a host missed by 0.14 eV, nearly their own mean size, its only three in oxides were about 0.4 eV too shallow, and no gate oxide or silicon nitride was checked."], "members": [{"member": "O_i in bixbyite In₂O₃", "note": "Its own record has further notes. It's outside the gap in r²SCAN.", "HSE06": 0.62, "DD-r²SCAN": 0.89, "HISS": 1.05}, {"member": "O_i in crystalline InGaZnO₄, with Ga and Zn ordered in rows", "note": "Its own record has further notes. Its +2 is a form that was reached from a neighbouring charge, 0.25 eV (8% of the gap) under its start, and other members may have such a form uncounted. It's outside the gap in r²SCAN.", "HSE06": 0.45, "DD-r²SCAN": 0.86, "HISS": 0.95, "r²SCAN": -0.59}, {"member": "O_i in monoclinic ZrO₂", "note": "+1 is never the stable charge. Its own record has further notes.", "HSE06": 1.03, "DD-r²SCAN": 1.25, "HISS": 1.55, "r²SCAN": 0.14}, {"member": "O_i in bixbyite Y₂O₃", "note": "Its own record has further notes. It's outside the gap in r²SCAN.", "DD-r²SCAN": 0.99, "r²SCAN": -0.4}, {"member": "O_i in monoclinic HfO₂", "note": "Its own record has further notes. It's outside the gap in r²SCAN.", "HSE06": 0.91, "DD-r²SCAN": 1.19, "HISS": 1.44, "r²SCAN": -0.02}, {"member": "O_i in α-Al₂O₃", "note": "Its own record has further notes. It's outside the gap in r²SCAN.", "DD-r²SCAN": 1.07, "HISS": 0.53, "r²SCAN": -0.34}]}, {"quantity": "the mean of the two charges' relaxation energies, in eV", "methods_and_checks": ["DFT, in supercells of 120 to 224 sites, with the screened hybrid HSE06, r²SCAN with 1/ε∞ of exact exchange (DD-r²SCAN), the middle-range hybrid HISS and plain r²SCAN. Each has its own band edges and its own curves, along the line between the two charges' minima. A small v is a vacancy. These missed their lab check: 20 in HSE06, mostly in GaN, were too large by 0.17 eV on average (53% of their mean), as an offset and not a factor, though changes within a host were good to 28%."], "members": [{"member": "O_i in bixbyite In₂O₃", "note": "Its own record has further notes. HSE06's, DD-r²SCAN's, HISS's and r²SCAN's rest on an extended curve.", "HSE06": 3.03, "DD-r²SCAN": 3.24}, {"member": "O_i in crystalline InGaZnO₄, with Ga and Zn ordered in rows", "note": "Its own record has further notes. Its +2 is a form that was reached from a neighbouring charge, 0.25 eV (8% of the gap) under its start, and other members may have such a form uncounted. HSE06's, DD-r²SCAN's, HISS's and r²SCAN's rest on an extended curve. In HSE06, DD-r²SCAN and HISS the relaxation energy of O_i(+2) is from a calculated point that the curves leave out, where the carrier has partly spread.", "DD-r²SCAN": 3.38}, {"member": "O_i in monoclinic ZrO₂", "note": "+1 is never the stable charge. Its own record has further notes. r²SCAN's rests on an extended curve.", "HSE06": 2.78, "DD-r²SCAN": 2.87, "HISS": 3.35, "r²SCAN": 2.11}, {"member": "O_i in bixbyite Y₂O₃", "note": "Its own record has further notes. DD-r²SCAN's, HISS's and r²SCAN's rest on an extended curve. In HSE06 the relaxation energy of O_i(+2) is from a calculated point that the curves leave out, where the carrier has partly spread.", "HSE06": 3.11, "DD-r²SCAN": 3.46, "HISS": 3.81}, {"member": "O_i in monoclinic HfO₂", "note": "Its own record has further notes. r²SCAN's rests on an extended curve.", "HSE06": 2.82, "DD-r²SCAN": 2.92, "HISS": 3.4, "r²SCAN": 2.08}, {"member": "O_i in α-Al₂O₃", "note": "Its own record has further notes. HSE06's, HISS's and r²SCAN's rest on an extended curve.", "HSE06": 1.34, "DD-r²SCAN": 1.71, "HISS": 1.78}]}, {"quantity": "the classical barrier to capturing an electron, in eV, where the level is in the gap and the curves give one under 2.5", "methods_and_checks": ["DFT, in supercells of 120 to 224 sites, with the screened hybrid HSE06, r²SCAN with 1/ε∞ of exact exchange (DD-r²SCAN), the middle-range hybrid HISS and plain r²SCAN. Each has its own band edges and its own curves, along the line between the two charges' minima. A small v is a vacancy. These missed their lab check: half of 16 in HSE06 were 0.12 to 2.3 eV where the measured activation energy is under 0.09, so a high one doesn't show that the real capture is slow."], "members": [{"member": "O_i in bixbyite In₂O₃", "note": "Its own record has further notes."}, {"member": "O_i in crystalline InGaZnO₄, with Ga and Zn ordered in rows", "note": "Its own record has further notes. Its +2 is a form that was reached from a neighbouring charge, 0.25 eV (8% of the gap) under its start, and other members may have such a form uncounted. HSE06's is 0.2 to 0.3, by where the extension begins."}, {"member": "O_i in monoclinic ZrO₂", "note": "+1 is never the stable charge. Its own record has further notes. HSE06's is 0.0 to 0.3, by where the extension begins. r²SCAN's rests on an extended curve.", "r²SCAN": 0.06}, {"member": "O_i in bixbyite Y₂O₃", "note": "Its own record has further notes. HSE06's is not found, as the level stops moving."}, {"member": "O_i in monoclinic HfO₂", "note": "Its own record has further notes. HSE06's is 0.1 to 0.5, by where the extension begins."}, {"member": "O_i in α-Al₂O₃", "note": "Its own record has further notes. HSE06's is over 2.5."}]}, {"quantity": "the classical barrier to capturing a hole, in eV, where the level is in the gap and the curves give one under 2.5", "methods_and_checks": ["DFT, in supercells of 120 to 224 sites, with the screened hybrid HSE06, r²SCAN with 1/ε∞ of exact exchange (DD-r²SCAN), the middle-range hybrid HISS and plain r²SCAN. Each has its own band edges and its own curves, along the line between the two charges' minima. A small v is a vacancy. These missed their lab check: half of 16 in HSE06 were 0.12 to 2.3 eV where the measured activation energy is under 0.09, so a high one doesn't show that the real capture is slow."], "members": [{"member": "O_i in bixbyite In₂O₃", "note": "Its own record has further notes."}, {"member": "O_i in crystalline InGaZnO₄, with Ga and Zn ordered in rows", "note": "Its own record has further notes. Its +2 is a form that was reached from a neighbouring charge, 0.25 eV (8% of the gap) under its start, and other members may have such a form uncounted."}, {"member": "O_i in monoclinic ZrO₂", "note": "+1 is never the stable charge. Its own record has further notes."}, {"member": "O_i in bixbyite Y₂O₃", "note": "Its own record has further notes."}, {"member": "O_i in monoclinic HfO₂", "note": "Its own record has further notes."}, {"member": "O_i in α-Al₂O₃", "note": "Its own record has further notes. DD-r²SCAN's rests on an extended curve.", "DD-r²SCAN": 0.06}]}]}